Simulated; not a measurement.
{"formula": "CuS", "space_group": "P6_3/mmc", "property": "relaxed structure and ground state", "method": {"name": "LAK", "program": "VASP 6.6.1", "in_general": "The crystal is relaxed with density functional theory in VASP, a plane-wave PAW code, using LAK, a meta-GGA functional, with spin. DFT starts from a learned potential's guess (PET-MAD or PET-OMat) where that lies near the starting structure, and from the starting structure too where the guess goes far. A few collinear magnetic orders are tried wherever a moment survives, and the relaxation keeps the starting symmetry unless such an order lowers it. All this is at 0 K, for perfectly ordered crystals, without zero-point energy, spin–orbit coupling, a Hubbard U or long-range dispersion forces. VASP gives the energies, forces and stresses, and our own optimiser moves the atoms and the cell, with the stress corrected for the finite cutoff."}, "values": {"volume_Å3_per_atom": 17.83, "density_g_per_cm3": 4.45, "formation_energy_eV_per_atom": -0.337, "band_gap_eV": 0.0, "magnetic_order": "none"}, "structure": {"cell": {"a": 3.846, "c": 16.699}, "sites": [["Cu", "2c", "1/3", "2/3", 0.25], ["Cu", "4f", "1/3", "2/3", 0.606], ["S", "2d", "1/3", "2/3", 0.75], ["S", "4e", 0, 0, 0.0627]], "relaxed_in": "LAK", "starting_structure": "a measured one from the Crystallography Open Database", "before_relaxation": {"space_group": "P6_3/mmc", "cell": {"a": 3.796, "c": 16.382}, "sites": [["Cu", "2c", "1/3", "2/3", 0.25], ["Cu", "4f", "1/3", "2/3", 0.6072], ["S", "2d", "1/3", "2/3", 0.75], ["S", "4e", 0, 0, 0.0637]]}}, "measured": ["Measured at an unlisted temperature: a = 3.796 Å and c = 16.382 Å (Ohmasa et al., Mineralogical Journal, 1977; COD 9009723). The relaxed volume is 4.6% larger. In the measured cell, the relaxed fractional coordinates put every atom within 0.02 Å of its measured place."], "notes_on_the_results": {"notes": ["Relaxed CuS: space group P6_3/mmc, 12 atoms in the primitive cell, 17.83 Å³ per atom, 4.45 g/cm³", "Neighbours: Cu1 has 3 S at 2.22 Å [CuS₃ trigonal plane]. Cu2 has 4 S (3 at 2.34 and 1 at 2.40 Å) [CuS₄ tetrahedron]. S1 has 5 Cu (3 at 2.22 and 2 at 2.40 Å). S2 has 1 S at 2.09 Å and 3 Cu at 2.34 Å. The shortest Cu–Cu distance is 3.27 Å.", "Formation energy: −0.337 eV per atom, from fcc Cu (space group Fm-3m) and orthorhombic S₈ (space group Fddd).", "Magnetism: no moments. No lower state came from starting with parallel spins.", "Band gap (LAK): none, so it is a metal. The density of states at the Fermi level, averaged over about 0.1 eV, is 0.31 per eV per atom."]}, "run_times": {"this_calculation": ["VASP, LAK single point, 4 runs (12 atoms): from 2.7 min (128 k-points, light settings) to 6.3 min (128 k-points, spin-polarised, light settings) on 4 vCPUs (AMD EPYC), summing to 19 min.", "The learned potential PET-OMat, finite-difference Hessian to precondition DFT's relaxation (12 atoms): 10 s on 4 vCPUs (Intel Xeon).", "VASP, LAK relaxation (12 atoms, 128 k-points, 6 steps): 6.7 min on 16 vCPUs (AMD EPYC).", "VASP, LAK single point with band energies (12 atoms, 300 k-points, bands at 78 k-points): 3.8 min on 16 vCPUs (Intel Xeon).", "Together these used 4.1 vCPU-hours."]}}